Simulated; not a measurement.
{"formula": "SrLaMgRuO6", "space_group": "Pc", "property": "electric field gradients and quadrupole couplings", "method": {"name": "r²SCAN", "program": "dft", "known_error": "In our tests on 74 crystals, none a known magnet or with a U, 83 quadrupole couplings lay typically 10% from the measured ones, but small ones can be far off, and in four salts with nearly degenerate d orbitals Fe's Mössbauer splittings were mostly 1.6 to 3 times too large."}, "notes": ["The gradients are for atoms at rest. Vzz is the tensor's principal value of largest size. A coupling is the size of eQVzz/h, for the isotope's tabulated quadrupole moment Q (Stone, IAEA, INDC(NDS)-0833, 2021). A site's number counts its element's sites in the structure's order.", "The gradients are those of the magnetic state, whose order, uneven filling of the orbitals or slight distortion can give a site a gradient or an asymmetry that the structure's symmetry forbids. Where it makes a site's atoms differ, the largest is given. An NQR line leaves out the hyperfine field of that order, which would split it.", "The remaining notes are on the crystal's structure and ground state.", "r²SCAN can choose the wrong magnetic order, or give one to a crystal that really has none."], "caution": "The crystal's structure or ground state is in some doubt; see the notes after the results.", "structure": {"cell": {"a": 5.578, "b": 5.581, "c": 9.638, "beta": 125.26}, "sites": [["Sr", "2a", 0, 0.2258, 0], ["La", "2a", 0.4902, 0.2804, 0.5006], ["Mg", "2a", 0.7459, 0.2472, 0.2502], ["Ru", "2a", 0.2462, 0.2494, 0.75], ["O", "2a", 0.0103, 0.4689, 0.7818], ["O", "2a", 0.0745, 0.0278, 0.2865], ["O", "2a", 0.4304, 0.4816, 0.2159], ["O", "2a", 0.485, 0.0398, 0.713], ["O", "2a", 0.5471, 0.2641, 0.9928], ["O", "2a", 0.9294, 0.2413, 0.5064]], "relaxed_in": "r²SCAN", "starting_structure": "a calculated one from the Materials Project"}, "values": {"sites": {"Sr": {"Vzz_1e21_V_per_m2": -4.05, "asymmetry": 0.53, "isotope": "87Sr", "quadrupole_coupling_size_MHz": 29.9, "highest_NQR_line_MHz": 4.87}, "La": {"Vzz_1e21_V_per_m2": -9.59, "asymmetry": 0.46, "Vzz_axis": "at 42° to its shortest bond (to O)", "isotope": "139La", "quadrupole_coupling_size_MHz": 47.8, "highest_NQR_line_MHz": 10.0}, "Mg": {"Vzz_1e21_V_per_m2": 0.1, "asymmetry": 0.33, "isotope": "25Mg", "quadrupole_coupling_size_MHz": 0.48, "highest_NQR_line_MHz": 0.141}, "Ru": {"Vzz_1e21_V_per_m2": -0.51, "asymmetry": 0.56, "isotope": "101Ru", "quadrupole_coupling_size_MHz": 5.65, "highest_NQR_line_MHz": 1.61}, "O1": {"Vzz_1e21_V_per_m2": 5.69, "asymmetry": 0.54, "isotope": "17O", "quadrupole_coupling_size_MHz": 3.52, "highest_NQR_line_MHz": 1.01}, "O2": {"Vzz_1e21_V_per_m2": 5.8, "asymmetry": 0.16, "isotope": "17O", "quadrupole_coupling_size_MHz": 3.59, "highest_NQR_line_MHz": 1.07}, "O3": {"Vzz_1e21_V_per_m2": 5.8, "asymmetry": 0.54, "isotope": "17O", "quadrupole_coupling_size_MHz": 3.59, "highest_NQR_line_MHz": 1.02}, "O4": {"Vzz_1e21_V_per_m2": 5.71, "asymmetry": 0.12, "isotope": "17O", "quadrupole_coupling_size_MHz": 3.53, "highest_NQR_line_MHz": 1.06}, "O5": {"Vzz_1e21_V_per_m2": 5.94, "asymmetry": 0.51, "isotope": "17O", "quadrupole_coupling_size_MHz": 3.67, "highest_NQR_line_MHz": 1.05}, "O6": {"Vzz_1e21_V_per_m2": 5.71, "asymmetry": 0.12, "isotope": "17O", "quadrupole_coupling_size_MHz": 3.54, "highest_NQR_line_MHz": 1.06}}}, "ground_state": {"method": "r²SCAN", "program": "dft", "energy_above_hull_meV_per_atom": 0, "magnetic_order": "antiferromagnetic"}, "notes_on_the_results": {"notes": ["The remaining notes are on the crystal's structure and ground state.", "Without a U, the gap in r²SCAN of a compound with moments on an open d shell can be several times too narrow.", "The ground state leaves out spin–orbit coupling, which is strong on Ru, and can change or remove the moments, and with them the order and any gap."]}, "run_times": {"this_property": ["r²SCAN single point with electric field gradients (40 atoms, 96 k-points, spin-polarised): 1.7 min on 16 vCPUs (AMD EPYC)."]}}